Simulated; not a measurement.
{"material": "amorphous SiO₂/largely crystalline HfO₂ with an oxide layer of Bi, at 10.9×10¹⁴ cations/cm²", "family": "thinner and thicker dipole layers between amorphous silica and largely crystalline hafnia", "design": {"dopant": "Bi", "codopant": null, "share": 50, "cations": 12}, "added_cations_1e14_per_cm2": {"Bi": 10.88}, "method": "Learned potentials made this structure. NEP89 quenched the two films, and PET-MAD relaxed them, and then, with every mass set to 25 u, melted the middle of the stack at 5000 K, held it at 3200 K for 4.5 ps, cooled it to 1400 K in 9 ps and then to 100 K, and relaxed it. r²SCAN at 500 eV (PAW, Γ point, dipole correction) then relaxed it for up to 12 steps, towards 0.12 eV/Å. Atoms tagged 0 stayed where the potentials put them, and those tagged 2 moved as one body. The undoped stacks' and crystalline oxides' values were calculated beforehand in the DFT code, with the same PAW files. A threshold shift is the vacuum step of a blank, which is the same stack with a layer of HfO₂, less this stack's. The blank's layer has as many cations as this one. What HSE06 adds to the blank is taken from a blank with eight. No cell was tested for whether bonds still join the silica to the hafnia.", "check_against_measurements": "At this dose the method failed its check. With La, Al and Y, mean shifts from the blank were 0.37 V off, where predicting no shift gives 0.29, though the three came out in the measured order. From the stack with no layer, which wasn't the check's zero, they were 0.20 V off. The measured values were interpolated or scaled from other doses, and the other elements and quantities are unchecked at this one. No measured shift was compared for Bi.", "limits": "There is no silicon channel, gate metal or fixed charge, and the layer was put at the interface by hand. The potentials have no explicit long-range electrostatics. PET-MAD's energies favour large dipoles more than r²SCAN's do, so it probably exaggerates differences between layers. The slab's free faces can set its gap. The melt's height is fixed by an assumed volume for each oxide, which the added thickness mostly repeats.", "note": "This is one small glass. Its step scatters from glass to glass by 0.6 to 1.2 V, depending on the layer, so only the mean of many is a prediction. A state's shares are as the DFT code divides it among the atoms, and another division would give other shares.", "zero_of_the_shifts": "The blank only adds HfO₂ to HfO₂, which should shift nothing, yet its vacuum step lies 0.41 ± 0.05 V from that of the stack with no layer, for an unknown cause. So the zero of these shifts is unsure by about that much, and those from the blank were mostly more negative than the measured ones.", "threshold_shift_of_all_cells_V": {"mean": -0.987, "standard_error": 0.062, "cells": 127, "mean_from_the_stack_with_no_layer": -0.577}, "r2SCAN": {"vacuum_step_hafnia_less_silica_eV": -1.656, "slab_gap_eV": 3.381, "highest_filled_state_shares": {"O": 0.82, "Si": 0.0, "Hf": 0.03, "Bi": 0.15}, "lowest_empty_state_shares": {"O": 0.46, "Si": 0.0, "Hf": 0.08, "Bi": 0.46}, "threshold_shift_V": 0.37, "largest_force_left_eV_per_angstrom": 1.067, "dopants": {"Bi": {"effective_coordination_number": 3.88, "oxygen_bond_angstrom": 2.2, "share_of_its_oxygens_on_Si": 0.38, "share_of_its_oxygens_on_Hf": 0.5}}, "Si_O_Si_bridges": 40, "oxygens_on_one_Si": 16, "O_O_bonds": 0}, "structure_from_the_learned_potentials": {"cell_angstrom": [10.5, 10.5, 32.0], "elements": "O O Si Si Si Si O Si O O O Si O O O O O O O O Si Si Si Si O O O O O O O Si O O O O O O Si O Si O O O Si Si Si Si O O Si Si Si O O O Si O O O O O O Si Si Si O O O O O O Hf O O O Hf O Hf O O Hf Hf O Hf O O O O Hf O Hf Hf O O O O O O O O O O O O O O O O Hf O O Hf Hf O Hf O O O O Hf Hf Hf O Hf Hf Hf Hf O O O O O O Hf O O O O Hf Hf O O Hf O Bi Bi O Bi Bi Bi O O O O Bi O O Bi O Bi Bi O Bi Bi O O O O O O Bi O O", "tags": "010000111110011101010010010000100010011011011011111011111011000100110000112111222221222122211122112221212111111212222112121212211211222112112121111111111111111111111111111111", "positions_angstrom": [[1.488, 1.186, 7.274], [3.855, 1.538, 10.189], [5.208, 3.607, 6.618], [2.001, 6.512, 8.839], [0.108, 1.765, 7.969], [2.524, 10.424, 7.048], [0.08, 3.456, 11.578], [9.18, 10.27, 12.361], [0.769, 8.965, 18.706], [6.687, 2.203, 12.492], [8.323, 0.382, 13.574], [10.142, 4.735, 8.268], [2.964, 9.984, 8.567], [6.504, 8.094, 10.555], [4.344, 9.581, 10.607], [10.331, 0.801, 11.97], [0.076, 7.246, 5.475], [9.888, 8.794, 12.665], [6.92, 10.474, 6.487], [4.262, 5.829, 20.475], [5.449, 0.636, 6.821], [6.545, 5.991, 6.76], [5.961, 3.531, 11.891], [3.738, 6.014, 6.483], [5.057, 3.62, 8.235], [6.493, 3.76, 10.375], [7.717, 6.801, 6.004], [5.443, 2.107, 6.141], [2.614, 6.814, 5.65], [1.752, 9.341, 6.116], [2.252, 7.056, 10.315], [5.653, 4.68, 9.298], [9.348, 0.839, 7.459], [1.266, 7.563, 7.843], [8.006, 7.016, 12.674], [9.539, 5.99, 7.448], [3.376, 6.123, 8.068], [6.054, 0.792, 14.718], [9.645, 4.687, 11.218], [9.103, 8.836, 6.589], [3.585, 1.822, 11.75], [0.325, 1.732, 9.58], [10.342, 3.314, 7.488], [9.11, 7.802, 10.35], [7.208, 1.53, 13.897], [9.23, 7.217, 6.404], [0.821, 7.719, 17.613], [7.546, 5.523, 13.145], [4.648, 5.473, 10.267], [9.245, 4.605, 9.65], [0.557, 1.982, 11.16], [4.172, 0.146, 9.446], [4.474, 9.95, 17.139], [8.427, 4.491, 12.255], [10.326, 6.094, 11.782], [4.138, 7.55, 12.703], [9.395, 7.428, 11.892], [7.96, 9.428, 8.684], [2.009, 2.051, 11.796], [8.118, 10.064, 11.164], [6.523, 4.466, 6.192], [3.907, 4.44, 6.055], [3.986, 0.092, 6.301], [7.849, 8.815, 10.123], [1.427, 7.761, 6.226], [8.323, 10.082, 7.257], [4.357, 3.24, 12.001], [3.518, 9.373, 18.304], [5.176, 6.732, 6.293], [1.083, 5.178, 8.879], [6.45, 5.825, 8.41], [5.37, 0.556, 8.44], [9.246, 4.002, 21.415], [4.424, 3.031, 21.652], [7.523, 4.206, 24.703], [2.286, 0.737, 22.954], [4.18, 1.458, 14.965], [2.528, 8.425, 23.089], [7.524, 7.987, 26.082], [0.528, 6.74, 24.501], [4.023, 4.212, 24.713], [5.774, 5.322, 24.986], [4.021, 7.99, 26.088], [5.842, 0.48, 22.896], [5.774, 0.078, 24.995], [0.523, 4.211, 24.712], [9.273, 1.441, 26.475], [2.907, 7.873, 20.618], [2.272, 1.446, 26.482], [4.023, 2.742, 26.106], [5.773, 1.443, 26.472], [0.712, 7.831, 22.606], [7.587, 6.834, 22.428], [2.103, 5.972, 22.372], [2.273, 9.138, 26.519], [2.273, 3.89, 26.525], [1.273, 8.388, 16.197], [9.218, 0.152, 22.86], [9.27, 3.886, 26.524], [0.526, 9.465, 24.702], [4.016, 1.492, 24.519], [5.709, 5.54, 22.828], [2.272, 6.695, 26.466], [4.215, 9.21, 15.685], [7.522, 1.488, 24.517], [9.057, 8.108, 22.374], [7.319, 0.301, 20.541], [5.854, 7.996, 21.973], [8.973, 10.427, 18.103], [0.989, 2.956, 19.362], [0.807, 9.814, 21.452], [4.011, 6.741, 24.502], [7.65, 1.327, 22.384], [0.525, 7.988, 26.087], [5.775, 9.134, 26.514], [2.273, 0.084, 25.0], [7.523, 9.461, 24.696], [7.81, 7.997, 19.115], [0.062, 4.808, 19.972], [4.021, 9.465, 24.703], [0.433, 1.256, 22.416], [0.523, 2.741, 26.107], [4.091, 1.294, 22.366], [9.274, 6.691, 26.454], [1.776, 5.989, 20.256], [9.273, 5.322, 24.986], [2.273, 5.328, 24.991], [3.882, 7.161, 22.324], [5.811, 4.144, 19.032], [5.776, 3.888, 26.525], [1.787, 6.6, 18.263], [0.717, 2.786, 17.348], [5.771, 6.694, 26.453], [0.525, 1.493, 24.52], [7.523, 2.739, 26.103], [9.172, 5.408, 22.879], [0.285, 7.253, 20.734], [9.272, 9.131, 26.512], [7.282, 3.047, 21.363], [2.351, 9.738, 19.93], [9.275, 0.078, 24.996], [4.053, 0.023, 20.812], [7.521, 6.734, 24.499], [5.737, 4.382, 21.084], [3.963, 0.801, 12.938], [3.282, 5.906, 11.733], [5.788, 9.244, 20.125], [4.262, 1.035, 16.937], [7.828, 1.617, 18.629], [7.731, 8.52, 16.978], [5.509, 9.026, 12.173], [1.655, 1.083, 19.451], [9.401, 2.403, 19.764], [6.012, 9.682, 17.656], [7.624, 5.541, 20.839], [0.767, 0.605, 16.944], [9.788, 7.171, 17.418], [6.067, 4.925, 12.788], [2.446, 9.064, 14.566], [8.38, 3.737, 17.158], [6.482, 4.27, 15.932], [9.815, 3.308, 15.632], [2.581, 4.219, 19.278], [9.478, 9.185, 20.151], [8.368, 5.779, 18.556], [7.737, 5.504, 14.731], [7.734, 2.801, 14.766], [2.168, 0.596, 15.097], [0.861, 2.912, 21.444], [4.552, 3.318, 15.061], [9.281, 2.573, 22.775], [4.207, 5.287, 18.373], [6.823, 6.477, 17.224], [9.723, 1.268, 15.718]]}, "structure_after_r2SCAN": {"cell_angstrom": [10.5, 10.5, 32.0], "elements": "O O Si Si Si Si O Si O O O Si O O O O O O O O Si Si Si Si O O O O O O O Si O O O O O O Si O Si O O O Si Si Si Si O O Si Si Si O O O Si O O O O O O Si Si Si O O O O O O Hf O O O Hf O Hf O O Hf Hf O Hf O O O O Hf O Hf Hf O O O O O O O O O O O O O O O O Hf O O Hf Hf O Hf O O O O Hf Hf Hf O Hf Hf Hf Hf O O O O O O Hf O O O O Hf Hf O O Hf O Bi Bi O Bi Bi Bi O O O O Bi O O Bi O Bi Bi O Bi Bi O O O O O O Bi O O", "tags": "010000111110011101010010010000100010011011011011111011111011000100110000112111222221222122211122112221212111111212222112121212211211222112112121111111111111111111111111111111", "positions_angstrom": [[1.488, 1.186, 7.274], [3.972, 1.455, 10.359], [5.208, 3.607, 6.618], [2.001, 6.512, 8.839], [0.108, 1.765, 7.969], [2.524, 10.424, 7.048], [0.438, 3.502, 11.415], [9.173, 10.204, 12.292], [0.96, 7.777, 18.838], [6.704, 2.023, 12.449], [8.262, 0.089, 13.554], [10.142, 4.735, 8.268], [2.964, 9.984, 8.567], [6.522, 7.993, 10.542], [4.378, 9.5, 10.539], [10.136, 0.95, 11.989], [0.076, 7.246, 5.475], [9.96, 8.758, 12.522], [6.92, 10.474, 6.487], [4.225, 4.573, 20.808], [5.449, 0.636, 6.821], [6.545, 5.991, 6.76], [5.99, 3.38, 11.899], [3.738, 6.014, 6.483], [5.057, 3.62, 8.235], [6.47, 3.718, 10.381], [7.717, 6.801, 6.004], [5.443, 2.107, 6.141], [2.614, 6.814, 5.65], [1.752, 9.341, 6.116], [2.268, 7.056, 10.314], [5.653, 4.68, 9.298], [9.348, 0.839, 7.459], [1.266, 7.563, 7.843], [8.135, 6.855, 12.631], [9.539, 5.99, 7.448], [3.376, 6.123, 8.068], [6.149, 0.896, 14.881], [9.837, 4.639, 11.178], [9.103, 8.836, 6.589], [3.625, 1.687, 11.936], [0.355, 1.663, 9.576], [10.342, 3.314, 7.488], [9.102, 7.715, 10.272], [7.302, 1.372, 13.856], [9.23, 7.217, 6.404], [1.072, 6.526, 17.764], [7.758, 5.342, 13.133], [4.643, 5.438, 10.29], [9.276, 4.565, 9.659], [0.618, 1.921, 11.155], [4.172, 0.146, 9.446], [4.817, 8.93, 17.31], [8.682, 4.346, 12.258], [10.474, 6.085, 11.701], [4.162, 7.45, 12.71], [9.462, 7.365, 11.804], [7.96, 9.428, 8.684], [2.023, 1.711, 11.862], [8.11, 9.98, 11.109], [6.523, 4.466, 6.192], [3.907, 4.44, 6.055], [3.986, 0.092, 6.301], [7.844, 8.736, 10.083], [1.427, 7.761, 6.226], [8.323, 10.082, 7.257], [4.374, 3.157, 12.158], [3.858, 8.351, 18.493], [5.176, 6.732, 6.293], [1.083, 5.178, 8.879], [6.45, 5.825, 8.41], [5.37, 0.556, 8.44], [9.211, 2.984, 21.604], [4.587, 1.942, 22.032], [7.668, 3.055, 24.984], [2.488, -0.6, 23.289], [4.2, 0.927, 15.409], [2.639, 7.208, 23.347], [7.669, 6.836, 26.363], [0.674, 5.59, 24.781], [4.169, 3.061, 24.993], [5.919, 4.172, 25.267], [4.167, 6.839, 26.368], [5.968, -0.608, 23.15], [5.919, -1.072, 25.275], [0.669, 3.06, 24.993], [9.418, 0.29, 26.755], [3.279, 6.885, 20.869], [2.418, 0.295, 26.763], [4.168, 1.591, 26.387], [5.919, 0.292, 26.753], [0.898, 6.518, 22.865], [7.667, 5.727, 22.705], [2.244, 4.842, 22.612], [2.419, 7.987, 26.8], [2.419, 2.74, 26.806], [1.649, 7.1, 16.371], [9.346, -0.99, 23.136], [9.415, 2.736, 26.805], [0.672, 8.314, 24.983], [4.161, 0.342, 24.8], [5.856, 4.454, 23.104], [2.417, 5.545, 26.746], [4.628, 8.129, 15.87], [7.667, 0.338, 24.798], [9.226, 6.917, 22.544], [7.473, -0.74, 20.771], [5.999, 6.93, 22.219], [9.2, 9.37, 18.448], [1.155, 1.744, 19.583], [1.043, 8.729, 21.553], [4.157, 5.59, 24.782], [7.804, 0.235, 22.638], [0.671, 6.837, 26.368], [5.921, 7.983, 26.795], [2.419, -1.067, 25.28], [7.669, 8.31, 24.976], [8.082, 6.887, 19.254], [0.429, 3.498, 20.574], [4.167, 8.314, 24.983], [0.68, -0.023, 22.672], [0.669, 1.59, 26.387], [4.194, 0.179, 22.626], [9.42, 5.54, 26.735], [2.111, 4.76, 20.444], [9.419, 4.171, 25.267], [2.418, 4.177, 25.272], [4.064, 5.991, 22.586], [5.879, 2.903, 19.247], [5.922, 2.737, 26.806], [1.957, 5.381, 18.482], [0.808, 1.649, 17.548], [5.917, 5.543, 26.733], [0.67, 0.342, 24.8], [7.669, 1.588, 26.383], [9.269, 4.283, 23.159], [0.592, 6.113, 20.911], [9.418, 7.981, 26.793], [7.37, 1.959, 21.675], [2.519, 8.617, 20.026], [9.42, -1.073, 25.276], [4.165, -0.959, 20.95], [7.667, 5.584, 24.779], [5.756, 3.304, 21.255], [4.023, 0.763, 13.194], [3.245, 5.849, 11.7], [5.805, 8.164, 20.357], [4.664, 0.026, 17.122], [7.923, 0.507, 18.91], [8.046, 7.559, 17.195], [5.512, 8.96, 12.122], [1.67, -0.215, 19.142], [9.494, 1.507, 19.886], [6.326, 8.643, 17.913], [7.664, 4.502, 21.071], [0.597, -0.508, 17.212], [10.02, 6.009, 17.512], [6.274, 4.704, 12.856], [2.776, 8.134, 14.851], [8.637, 3.25, 17.02], [6.948, 3.875, 15.807], [10.126, 2.293, 15.78], [2.717, 3.006, 19.335], [9.689, 7.937, 20.454], [8.668, 4.775, 18.711], [7.943, 5.38, 14.727], [8.192, 2.579, 14.49], [2.563, -0.325, 15.392], [1.657, 1.116, 21.446], [3.992, 2.651, 16.385], [9.617, 1.43, 22.729], [4.328, 3.846, 18.197], [7.16, 5.49, 17.352], [9.328, 0.464, 16.258]]}, "run_times": ["melt and quench of 2 cells with the learned potential PET-MAD, 64 runs (174 atoms): 2,103 to 5,799 s each on 4 vCPUs (AMD EPYC, Intel Xeon).", "r²SCAN relaxation, 127 runs (174 atoms): 125 to 728 s each on 16 vCPUs (AMD EPYC, Intel Xeon).", "HSE06 single point, 4 runs (174 atoms): 515 to 901 s each on 16 vCPUs (AMD EPYC)."]}